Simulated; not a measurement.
{"formula": "NaTl2CeBr6", "space_group": "P2_1/c", "property": "orbital make-up of the electronic states", "method": {"name": "r²SCAN+U (U = 1 eV on Ce), with Löwdin's projections of the states", "program": "dft", "known_error": "We haven't tested it with a U on an f shell, and without a U another choice of orbitals often changes a share by 10 to 60% of itself, and typically moves a centre by 0.1 eV, or by 0.3 for an early metal's d and 0.7 for a metal's p."}, "notes": ["The DFT code projects the states on free atoms' orbitals, made orthogonal by Löwdin's method, and our own script averages over energy, so counts and shares are approximate.", "A shell's centre is the mean energy of the middle 80% of its filled states, over all its element's atoms, and its marks are the means around their 10% and 90% points. Its count includes its share of the bonds, so a formally empty shell has one too.", "Energies are from the valence-band top, and states are counted down to −12 eV, or −17 for Tl 6s, Tl 6p, Ce 5d and Br 4p. A shell may have gaps between its marks, so its centre is a mean and needn't be a level. Weight in a distant band can pull a mark far out, and the centre too.", "The U lowers the filled states of the shell that it acts on and raises the empty ones, so these figures depend on its size.", "The shares of the highest filled and the lowest empty state are means over any states that are degenerate with them. Those within 0.3 eV can differ, since a flatter band nearby can outweigh that state.", "The rest of the states lies in shells that aren't named, such as most elements' outer s, or in no orbital, as between the atoms. Most metals' empty p shells aren't projected on, so their neighbours' counts and shares take in part of that weight.", "The d shell of Ce is wide enough to take in part of the neighbours' states, so its weight in the filled states can be too high.", "These states are calculated without spin–orbit coupling, which would split Br 4p, Ce 4f and Tl 6p.", "The remaining notes are on the crystal's structure and ground state.", "In our tests on UO₂, CeO₂ and CeF₃, the gap in r²SCAN+U was about 1 to 3 eV too narrow (against the measured gaps in Chen and Kaltsoyannis, J. Phys. Chem. C 126, 11426, 2022; Lukens et al., Chemical Science, 2023; and Itoh et al., Journal of Luminescence, 2009).", "r²SCAN+U can choose the wrong magnetic order, or give one to a crystal that really has none."], "caution": "The crystal's structure or ground state is in some doubt; see the notes after the results.", "values": {"filled_shells": {"Tl 6s": {"electrons_per_atom": 2.0, "centre_eV": -4.12, "lower_mark_eV": -5.1, "upper_mark_eV": -1.2}, "Tl 6p": {"electrons_per_atom": 0.7, "centre_eV": null, "lower_mark_eV": null, "upper_mark_eV": -1.9}, "Ce 5d": {"electrons_per_atom": 1.6, "centre_eV": null, "lower_mark_eV": null, "upper_mark_eV": -2.0}, "Ce 4f": {"electrons_per_atom": 1.2, "centre_eV": -0.13, "lower_mark_eV": -1.8, "upper_mark_eV": 0.0}, "Br 4p": {"electrons_per_atom": 5.4, "centre_eV": -2.27, "lower_mark_eV": -3.3, "upper_mark_eV": -1.5}}, "shares_within_0.3_eV_of_the_valence_band_top_percent": {"Ce 4f": 100}, "shares_within_0.3_eV_of_the_conduction_band_bottom_percent": {"Ce 4f": 96, "Br 4p": 3, "the rest": 1}, "shares_of_the_highest_filled_state_percent": {"Ce 4f": 100}, "shares_of_the_lowest_empty_state_percent": {"Ce 4f": 96, "Br 4p": 3, "the rest": 1}, "other_spins_edge_below_the_valence_band_top_eV": 1.02, "other_spins_edge_above_the_conduction_band_bottom_eV": 0.85, "top_and_bottom_have_opposite_spins": false}, "structure": {"cell": {"a": 7.61, "b": 8.217, "c": 13.306, "beta": 123.48}, "sites": [["Na", "2a", 0, 0, 0], ["Tl", "4e", 0.2135, 0.0855, 0.7452], ["Ce", "2d", 0.5, 0, 0.5], ["Br", "4e", 0.1328, 0.1878, 0.4475], ["Br", "4e", 0.2617, 0.6974, 0.4432], ["Br", "4e", 0.3663, 0.0304, 0.2491]], "relaxed_in": "r²SCAN+U (U = 1 eV on Ce)", "starting_structure": "a calculated one from the Alexandria database"}, "ground_state": {"method": "r²SCAN+U", "program": "dft", "energy_above_hull_meV_per_atom": 23, "magnetic_order": "ferromagnetic", "kind_of_order_is_decided_in_this_method": false}, "notes_on_the_results": {"notes": ["Part of Tl 6p lies far down, among the s bands, which pull its lower mark down to −14.4 eV, and can pull its centre too, which comes out at −4.10 eV, so neither is given as a value.", "Part of Ce 5d lies far down, among the s bands, which pull its lower mark down to −14.0 eV, and can pull its centre too, which comes out at −3.95 eV, so neither is given as a value.", "The remaining notes are on the crystal's structure and ground state.", "The magnetic order is undecided, since the lowest states are too close to rank with confidence. The spins lie 7.6 Å or more apart and hardly couple, so they would be paramagnetic at all but the lowest temperatures.", "The electrons with a U may settle in several states, and this is the lowest that a search found in this cell."]}, "run_times": {"this_property": ["r²SCAN+U single point with density of states (20 atoms, 36 k-points, 280-point k-mesh for the density of states, spin-polarised): 2.8 min on 16 vCPUs (Intel Xeon)."]}}